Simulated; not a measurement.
{"formula": "Ba2ErCu3O6", "space_group": "P4/mmm", "property": "phonon spectrum", "method": {"name": "harmonic phonons by finite displacements in r²SCAN", "program": "Our DFT code for the forces and phonopy 4.13 for the interpolation, with our own scripts for the force constants and sums", "known_error": "In our tests of r²SCAN on magnetic insulators, mostly with a U, the highest optical frequency at Γ, without any longitudinal shift, was typically 1% from the measured one and at worst 35% (17 crystals), and the entropy, which lacks the spins' part, up to 22% too low (4)."}, "notes": ["The force constants are from frozen waves at 8 distinct wavevectors, on a superlattice that is at least 10 Å across. The softest waves were calculated again with more k-points.", "The sums over the modes are given whether or not the crystal survives to each temperature, and leave out anharmonicity, thermal expansion and the spins' part.", "The sums also lack the part of the 4f electrons that are held in the core.", "An instability between the calculated wavevectors could be missed, as could a weak one to a uniform strain.", "The Debye temperature is that of a Debye spectrum with the same mean frequency, and can lie far from the usual one, which rests on the sound waves.", "The dispersion's lines are in the reciprocal axes of the conventional cell, and run from Γ up to the wave that doubles the primitive cell. A point with * is interpolated, which is least sure for the lowest branches, and can make a real mode imaginary. Without the LO–TO splitting, its longitudinal modes may be too low at ζ = 0, and any interpolated point is less sure.", "Our tests of these vibrations against measurement had no crystal with a partly filled 4f shell in the core.", "The remaining notes are on the crystal's structure and ground state.", "Er is calculated as trivalent, with its 4f electrons held in the core, so their moment and levels are left out. Its PAW file is pslibrary's, regenerated with an added f projector that was set by agreement with VASP.", "r²SCAN can choose the wrong magnetic order, or give one to a crystal that really has none."], "caution": "Some of these results are doubtful; see the notes after them.", "values": {"has_imaginary_modes": false, "highest_frequency_cm-1": 641, "optical_frequencies_at_gamma_cm-1": [52, 52, 66, 66, 88, 114, 114, 118, 131, 135, 135, 137, 151, 151, 168, 183, 183, 183, 248, 248, 322, 338, 338, 349, 373, 373, 435, 574, 602, 602, 609, 609, 630], "frequencies_at_zone_boundary_cm-1": {"Z": [22, 22, 40, 40, 45, 70, 71, 71, 114, 114, 124, 127, 135, 135, 151, 151, 162, 170, 183, 183, 183, 248, 248, 338, 338, 338, 349, 373, 373, 434, 570, 602, 602, 609, 609, 641], "M": [66, 76, 92, 92, 96, 96, 117, 117, 124, 124, 124, 127, 127, 147, 158, 198, 198, 207, 227, 227, 253, 253, 306, 306, 306, 306, 332, 332, 426, 448, 459, 510, 543, 586, 615, 618], "A": [66, 83, 89, 91, 91, 98, 118, 118, 125, 125, 125, 125, 126, 150, 154, 200, 200, 207, 223, 223, 255, 255, 306, 306, 306, 306, 332, 332, 426, 448, 459, 510, 542, 591, 604, 625], "R": [67, 69, 72, 74, 95, 97, 112, 112, 114, 114, 125, 150, 156, 165, 188, 192, 198, 218, 265, 271, 272, 275, 297, 313, 325, 342, 358, 380, 381, 451, 537, 552, 570, 583, 596, 608], "X": [72, 72, 74, 79, 92, 95, 97, 111, 112, 118, 127, 149, 159, 166, 187, 188, 194, 218, 266, 271, 272, 281, 305, 313, 317, 342, 358, 379, 382, 451, 541, 545, 575, 584, 596, 606]}, "dispersion_cm-1": {"(ζ, 0, 0)": {"ζ = 0": [0, 0, 0, 52, 52, 66, 66, 88, 114, 114, 118, 131, 135, 135, 137, 151, 151, 168, 183, 183, 183, 248, 248, 322, 338, 338, 349, 373, 373, 435, 574, 602, 602, 609, 609, 630], "ζ = 1/4*": [42, 56, 64, 72, 81, 89, 105, 111, 117, 118, 127, 129, 146, 147, 160, 167, 189, 204, 213, 220, 240, 262, 286, 299, 332, 342, 367, 377, 383, 427, 561, 572, 590, 591, 600, 618], "ζ = 1/2": [72, 72, 74, 79, 92, 95, 97, 111, 112, 118, 127, 149, 159, 166, 187, 188, 194, 218, 266, 271, 272, 281, 305, 313, 317, 342, 358, 379, 382, 451, 541, 545, 575, 584, 596, 606]}, "(ζ, ζ, 0)": {"ζ = 0": [0, 0, 0, 52, 52, 66, 66, 88, 114, 114, 118, 131, 135, 135, 137, 151, 151, 168, 183, 183, 183, 248, 248, 322, 338, 338, 349, 373, 373, 435, 574, 602, 602, 609, 609, 630], "ζ = 1/4": [63, 78, 78, 85, 92, 98, 106, 114, 116, 117, 125, 131, 144, 150, 182, 190, 207, 214, 231, 243, 247, 254, 289, 296, 298, 306, 341, 375, 411, 467, 506, 515, 555, 598, 629, 635], "ζ = 1/2": [66, 76, 92, 92, 96, 96, 117, 117, 124, 124, 124, 127, 127, 147, 158, 198, 198, 207, 227, 227, 253, 253, 306, 306, 306, 306, 332, 332, 426, 448, 459, 510, 543, 586, 615, 618]}, "(0, 0, ζ)": {"ζ = 0": [0, 0, 0, 52, 52, 66, 66, 88, 114, 114, 118, 131, 135, 135, 137, 151, 151, 168, 183, 183, 183, 248, 248, 322, 338, 338, 349, 373, 373, 435, 574, 602, 602, 609, 609, 630], "ζ = 1/4*": [14, 14, 29, 46, 46, 69, 69, 81, 114, 114, 121, 128, 135, 135, 151, 151, 151, 169, 183, 183, 183, 248, 248, 330, 338, 338, 349, 373, 373, 435, 572, 602, 602, 609, 609, 636], "ζ = 1/2": [22, 22, 40, 40, 45, 70, 71, 71, 114, 114, 124, 127, 135, 135, 151, 151, 162, 170, 183, 183, 183, 248, 248, 338, 338, 338, 349, 373, 373, 434, 570, 602, 602, 609, 609, 641]}}, "density_of_states": {"bin_width_cm-1": 40, "percent_of_modes": [1, 8, 17, 13, 7, 7, 9, 7, 6, 4, 2, 2, 2, 3, 5, 6, 0]}, "mean_frequency_cm-1": 263, "mean_frequency_by_element_cm-1": {"Ba": 102, "Er": 121, "Cu": 206, "O": 369}, "debye_temperature_of_the_mean_frequency_K": 505, "widest_gap_cm-1": 0, "zero_point_energy_meV_per_atom": 48.9, "vibrational_free_energy_meV_per_atom": {"50 K": 49, "100 K": 46, "200 K": 31, "298 K": 8, "600 K": -103, "1000 K": -307}, "vibrational_entropy_J_per_K_mol_atoms": {"50 K": 2.6, "100 K": 8.4, "200 K": 18.8, "298 K": 26.7, "600 K": 42.6, "1000 K": 55.0}, "isochoric_heat_capacity_J_per_K_mol_atoms": {"50 K": 5.4, "100 K": 11.7, "200 K": 18.3, "298 K": 21.2, "600 K": 23.8, "1000 K": 24.5}, "isochoric_specific_heat_at_298_K_J_per_g_K": 0.349, "mean_on_site_force_constant_N_per_m": {"Ba": 94, "Er": 168, "Cu": 227, "O": 151}, "rms_displacement_along_one_axis_at_298_K_Å": {"Ba": 0.087, "Er": 0.072, "Cu": 0.086, "O": 0.095}, "rms_displacement_along_one_axis_at_0_K_Å": {"Ba": 0.037, "Er": 0.031, "Cu": 0.042, "O": 0.06}, "rms_displacement_by_axis_at_298_K_Å": {"Ba": {"c": 0.091, "perpendicular to c": 0.085}, "Er": {"c": 0.082, "perpendicular to c": 0.067}, "Cu": {"c": 0.103, "perpendicular to c": 0.077}, "O": {"c": 0.108, "perpendicular to c": 0.088}}}, "structure": {"cell": {"a": 3.832, "c": 11.886}, "sites": [["Ba", "2g", 0, 0, 0.3052], ["Er", "1a", 0, 0, 0], ["Cu", "1d", 0.5, 0.5, 0.5], ["Cu", "2h", 0.5, 0.5, 0.1324], ["O", "2h", 0.5, 0.5, 0.3488], ["O", "4i", 0, 0.5, 0.1182]], "relaxed_in": "r²SCAN", "starting_structure": "a calculated one from the Open Quantum Materials Database"}, "ground_state": {"method": "r²SCAN", "program": "our DFT code", "energy_above_hull_meV_per_atom": 0, "magnetic_order_without_4f_moments": "antiferromagnetic"}, "notes_on_the_results": {"notes": ["With so small a gap the electrons are smeared by 0.15 eV, as a metal's are, which can put some of them across it.", "The band gap in r²SCAN is too small for Born charges, so the LO–TO splitting is left out near Γ, and the top of each band of modes may be too low. So may the highest frequency, and any gap between the bands may be too wide or not be real.", "The zone's boundary is listed only where a wave doubles the cell. The softest mode there has 34% of its kinetic energy on Ba, 31% on Er, 21% on Cu and 15% on O, and moves the atoms mostly perpendicular to c.", "The spectrum has no gap wider than 6 cm⁻¹.", "The forces are those of its calculated antiferromagnetic order at 0 K.", "The remaining notes are on the crystal's structure and ground state.", "Without a U, the gap in r²SCAN of a compound with moments on an open d shell can be several times too narrow."]}, "run_times": {"this_property": ["Our DFT code, r²SCAN single point, 35 runs (spin-polarised): from 98 s (24 atoms, 512 k-points) to 26 min (48 atoms, 256 k-points) on 16 vCPUs, summing to 6.9 h.", "Our DFT code, r²SCAN single point, 22 runs (48 atoms, spin-polarised): from 3.5 min to 18 min (both of those: 256 k-points) on 32 vCPUs, summing to 4.0 h.", "phonopy, phonon spectrum and thermal properties from given force constants (12 atoms): 1 s on 4 vCPUs (AMD EPYC).", "phonopy, phonon density of states from given force constants (12 atoms): 1 s on 4 vCPUs (AMD EPYC).", "phonopy, phonon dispersion from given force constants (12 atoms): 2 s on 4 vCPUs (AMD EPYC).", "Together these used 239 vCPU-hours."]}}